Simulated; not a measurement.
{"property": "binding of a point defect to a dislocation", "host": "C", "host_structure": "diamond-cubic", "dislocation": "Lomer edge dislocation", "burgers_vector": "1/2⟨110⟩, 2.52 Å long", "line": "⟨110⟩", "glide_plane": "{001}", "form": "5/7 ring (rings as seen along the line)", "defect": "N in place of C", "series": ["Substitutes for C, and its vacancy, at the Lomer edge dislocation in diamond, by defect", "N in place of C at the dislocations of diamond, by dislocation", "Substitutional N at the Lomer edge dislocation in diamond-cubic elements, by host"], "definition": "The defect's energy in the perfect crystal less that at its best place found at the core, each over the same cell without it, so that a positive value means attraction. The defect is defined by the atoms added and removed, and may take any shape. The main value has the Fermi level at the middle of each method's own gap, and on each side the charge that HSE06 makes stable there, among those found. The cores' own bands keep their filling.", "cell": "A periodic cell of 560 atoms, 10.1 Å long along the line, has two straight dislocations of opposite sign. Each lies 12 Å from the nearest other, and the cell was strained to cancel its mean stress, except along the line. One dislocation takes the defect.", "method": "Plane-wave PAW DFT in our DFT code, at 0 K, with no vibrations or spin–orbit coupling. Every run has a cutoff of 330 eV (the middle of its fade, and below the program's default for many elements) and Gaussian smearing of 0.01 eV. r²SCAN relaxed the structures, at its own lattice. The values in HSE06 and a dielectric-dependent r²SCAN hybrid (17.3% exact exchange, which is 1/ε∞ in r²SCAN) are single points on those. Each supercell's energy follows our DFT code's search for lower electronic states, magnetic ones included. The reference is a perfect supercell of 576 atoms with the same length along the line. Forces are under 0.02 eV/Å, at the k-point (¼, ¼, ¼). Charged cells have Kumagai and Oba's correction, with r²SCAN's static permittivity (a mean of 5.8), and the two cells are aligned by the potential at the atoms farthest from the cores. A charge counts only where our own test finds its carriers bound to the defect, and not spread through the cell or along a core. A carrier that only a hybrid's own relaxation would trap is missed.", "search": "At the core the learned potential PET-MAD made 57 relaxations, from unlike sites and from random leaps. At each charge of the main search another learned potential relaxed 37 starts. DFT relaxed 14 structures: the lowest of those and some sites picked for their strain or bonding, and at other charges its own lowest and some with a bond opened. The perfect crystal was searched likewise, with 7 in DFT.", "known_errors": "This kind of calculation missed its small check against measurements. In Si, r²SCAN binds neutral O 44% and neutral B 90% more strongly than measured, and neutral Au 53% more weakly, though measurements average over sites. A weaker check of sites, mostly against images of nitride alloys, passed with 9 of 10: in eight cases in GaN, AlN and diamond (four from one experiment) r²SCAN puts the solute on the observed side of the core, as its size alone would, and in GaN it picks the dislocation that gathers more Al, but not the one that gathers more Mg. Binding energies in other hosts, and the charge levels, are unchecked. In 15 repeats, a cell with 1.8 times the atoms changed r²SCAN's binding by 0.025 eV (3%) on average, and by up to 0.08 eV (20%) for a charged dopant in GaAs. In 5, a longer line changed it by 0.016 eV (1%) on average. In 29 random cases, two searches from different seeds, one twice as wide and neither with exchanges of atoms, gave main values within 0.05 eV in 25. For a vacancy and an interstitial in SiC they differed by 0.6 and 0.7 eV (19 and 66%). In 6 cases the energy at some charge differed by over 0.1 eV, so the other charges and the levels are less sure. On 67 bindings in 14 semiconductors, r²SCAN in VASP differed by 0.024 eV (2%) on average, and at most by 0.18 eV (43%), for Cu in InP. That leaves out five in which VASP ended in another spin state, and those in which it gave no value. In 58 tests of r²SCAN, PBEsol and RPBE on small cells, these settings gave forces within 0.5% of those at 600 eV with the default cores.", "doubts": ["Some of these results are doubtful; see the notes after them."], "charge": {"at_the_core": 0, "in_the_perfect_crystal": 1}, "binding_energy_eV": {"r²SCAN": 1.96, "HSE06": 1.89, "dielectric-dependent r²SCAN hybrid": 2.07}, "by_charge": {"+1": {"r²SCAN at the core": "4 C at 1.44–1.51 Å, 0.0 μB", "r²SCAN in the perfect crystal": "4 C at 1.56 Å, 0.0 μB", "binding_eV": {"r²SCAN": 0.89, "HSE06": 0.93}}, "0": {"r²SCAN at the core": "3 C at 1.47 Å, 1.0 μB", "r²SCAN in the perfect crystal": "3 C at 1.47 Å, 1.0 μB", "binding_eV": {"r²SCAN": 2.56, "HSE06": 2.68}}, "−1": {"r²SCAN at the core": "3 C at 1.44 Å, 0.0 μB", "r²SCAN in the perfect crystal": "3 C at 1.44 Å, 0.0 μB", "binding_eV": {"r²SCAN": 3.66, "HSE06": 3.81}}}, "charge_levels": {"about": "Transitions between the charges that count, in eV above the perfect crystal's valence edge, so with no shallow, hydrogen-like ones. HSE06 has only the charges that r²SCAN makes stable, or nearly so, in or near its gap, at the core or in the crystal. The core's are given only within the window in which the clean core stays neutral, as judged by the clean array's bands and by opening a bond to trap two carriers.", "r²SCAN": {"crystal's_gap": 4.38, "in_the_perfect_crystal": {"+1/0": 2.8, "0/−1": 4.01}, "window": [0.05, 3.5], "at_the_core": {"+1/0": 1.12, "0/−1": 2.91}, "binding_eV_with_the_Fermi_level_at_the_window's_ends": [0.89, 3.15]}, "HSE06": {"crystal's_gap": 5.29, "in_the_perfect_crystal": {"+1/0": 3.43, "0/−1": 4.58}, "window": [0.03, 4.49], "at_the_core": {"+1/0": 1.68, "0/−1": 3.45}, "binding_eV_with_the_Fermi_level_at_the_window's_ends": [0.93, 3.72]}}, "by_place": {"about": "r²SCAN's binding at each unlike place that it relaxed, with the charge +1 there and in the perfect crystal. ", "columns": ["x from the core's middle (Å)", "y", "the clean site's volume (% over the crystal's)", "nearest atoms", "binding (eV)"], "rows": [[0.0, 3.2, -14.0, "4 C at 1.44–1.51 Å", 0.89], [-1.1, 2.2, -9.0, "4 C at 1.43–1.56 Å", 0.72], [-3.3, 1.2, 4.7, "3 C at 1.44–1.51 Å"], [-1.7, -0.6, 14.4, "3 C at 1.51 Å", 0.14], [0.1, -1.6, 29.4, "3 C at 1.52–1.87 Å", 0.11], [6.4, -4.4, 0.6, "4 C at 1.53–1.59 Å", -0.01, "between the dislocations"]]}, "structures_in_r²SCAN": {"about": "Of the main states. Atoms are given in Å from the guest, with z along the line, and at the core y normal to {001}. The crystal's nearest neighbours are 1.54 Å apart. A Löwdin charge depends on its basis, and suits only a comparison of the two places.", "clean_core": {"period_ang": 2.52, "in_5.03_ang_of_line": {"rings_of_3_4_5_or_7_atoms": {"5": 4, "7": 4}, "atoms_without_their_four_usual_neighbours": {}}, "shortest_and_longest_bonds_ang": {"C–C": [1.44, 1.79]}, "least_and_greatest_bond_angle_deg": [98, 129]}, "at_the_core": {"ang_from_the_core's_middle": 1.9, "side": "away from the extra half-plane (stretched)", "clean_site's_Voronoi_volume_percent_over_the_crystal's": 14.4, "clean_site's_neighbours": {"C": 4}, "electron's_potential_energy_at_the_clean_site_over_the_far_atoms'_eV": -0.38, "nearest_atoms": "3 C at 1.47 Å", "ang_off_its_site": 0.28, "host_atoms_that_moved_over_0.3_bonds": 0, "Lowdin_charge_e": -0.19, "moment_added_to_the_cell_muB": 1.0, "guest's_Hirshfeld_moment_muB": 0.11, "atoms": ["N 0.00 0.00 0.00", "C -1.02 -1.05 0.00", "C -0.01 0.79 -1.24", "C -0.01 0.79 1.24", "C 2.14 -1.13 0.00", "C -2.44 -0.23 0.00", "C 0.98 1.90 -1.24", "C 0.98 1.90 1.24", "C 0.22 -0.11 -2.49", "C 0.22 -0.11 2.49", "C -0.88 -1.99 1.25", "C -0.88 -1.99 -1.25", "C -1.46 1.64 -1.27", "C -1.46 1.64 1.27"]}, "in_the_perfect_crystal": {"nearest_atoms": "4 C at 1.56 Å", "ang_off_its_site": 0.0, "host_atoms_that_moved_over_0.3_bonds": 0, "Lowdin_charge_e": 0.0, "moment_added_to_the_cell_muB": 0.0, "charge_correction_eV": 0.2, "atoms": ["N 0.00 0.00 0.00", "C 0.00 1.56 0.00", "C 0.73 -0.52 1.27", "C 0.73 -0.52 -1.27", "C -1.47 -0.52 0.00", "C 1.46 2.05 0.00", "C -0.73 2.05 -1.26", "C -0.73 2.05 1.26", "C 2.18 0.00 -1.25", "C 2.18 0.00 1.25", "C 0.72 -2.06 -1.25", "C 0.72 -2.06 1.25", "C -2.18 0.00 -1.26", "C -2.18 0.00 1.26", "C -0.01 0.00 -2.52", "C -1.45 -2.06 0.00", "C -0.01 0.00 2.52"]}}, "notes_on_the_results": {"doubts": ["So whatever happens over about 5 Å from a core may owe more to the cell than to a lone dislocation."]}, "run_times": ["r²SCAN relaxation of the host alone in the dipole's cell, with a search for lower electronic states, in our DFT code (560 atoms): 339 s on 8 vCPUs (AMD EPYC).", "a search of a defect's sites and shapes, with the learned potential PET-MAD, 2 runs (560 to 576 atoms): 216 to 427 s each on 16 vCPUs (AMD EPYC, Intel Xeon).", "r²SCAN relaxation of the defect in the dipole's cell, with a search for lower electronic states, in our DFT code, 14 runs (560 atoms): 14 to 51 s each on one H100.", "relaxations with a learned potential, and not DFT, 8 runs (560 to 576 atoms): 7 to 17 s each on one shared H100.", "HSE06 single point of the defect in the dipole's cell, with a search for lower electronic states, in our DFT code, 3 runs (560 atoms): 21 to 23 s each on one H100.", "HSE06 single point of the host alone in the dipole's cell, with a search for lower electronic states, in our DFT code (560 atoms): 21 s on one H200.", "r²SCAN relaxation of carriers that the clean core traps, in the dipole's cell, with a search for lower electronic states, in our DFT code, 2 runs (560 atoms): 445 to 2,390 s each on 8 vCPUs (AMD EPYC).", "dielectric-dependent r²SCAN hybrid single point of the defect in the dipole's cell, with a search for lower electronic states, in our DFT code (560 atoms): 27 s on one H100.", "dielectric-dependent r²SCAN hybrid single point of the host alone in the dipole's cell, with a search for lower electronic states, in our DFT code (560 atoms): 33 s on one H200.", "r²SCAN relaxation of the host alone in the perfect supercell, with a search for lower electronic states, in our DFT code (576 atoms): 261 s on 8 vCPUs (AMD EPYC).", "r²SCAN relaxation of the defect in the perfect supercell, with a search for lower electronic states, in our DFT code, 7 runs (576 atoms): 13 to 24 s each on one H100.", "HSE06 single point of the defect in the perfect supercell, with a search for lower electronic states, in our DFT code, 3 runs (576 atoms): 22 to 26 s each on one H100.", "HSE06 single point of the host alone in the perfect supercell, with a search for lower electronic states, in our DFT code (576 atoms): 25 s on one H200.", "dielectric-dependent r²SCAN hybrid single point of the defect in the perfect supercell, with a search for lower electronic states, in our DFT code (576 atoms): 27 s on one H100.", "dielectric-dependent r²SCAN hybrid single point of the host alone in the perfect supercell, with a search for lower electronic states, in our DFT code (576 atoms): 42 s on one H200."]}